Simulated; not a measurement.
{"what": "Modifying a surface, as before an etch: added HBr, on a rearranged form of bare monoclinic HfO₂(001)", "coverage": "12 HBr molecules in the cell, which is 11.4 per nm², or 3 for each (1×1) cell of the unreconstructed face", "series": "The coverage changes, through 1, 3, 6, 9 and 12 in the cell.", "method": "Plane-wave PAW DFT in our DFT code, with a smooth cutoff centred on 570 eV, a Γ-centred 2×2 mesh, a dipole correction, and Gaussian smearing of 0.02 eV, extrapolated to zero. Slabs and gases were relaxed in r²SCAN+rVV10. RPBE, rev-vdW-DF2 and HSE06 are single points on the r²SCAN+rVV10 structures and lattice, and of those only rev-vdW-DF2 has dispersion. The cell keeps the untreated lattice, so a modified layer can be strained. Energies have no zero-point, thermal or spin–orbit terms, and none is a barrier. Each slab's energy had a search for lower electronic states, spin-polarised ones included (a lighter one in HSE06). Each gas is the lowest of a few shapes, in each functional's own lowest spin, which needn't be the measured ground state.", "starting_surface": "Hf₃₂O₆₄, over 105.5 Å². The slab was cut from the bulk crystal, with 4 trilayers, of which the lowest is held. Its back is bare and relaxed. All that, and any count in its name, describes the surface as it was first made. A further search with nothing added, on learned potentials and then in DFT, found a rearranged form, which is the start here. Its energy against the first, in eV a cell, is -0.35 in r²SCAN+rVV10, -0.07 in RPBE and -0.15 in rev-vdW-DF2. Back bonds broken: 2 Hf–O. New ones: 2 Hf–O. A real surface needn't have this form.", "search": "Basin hopping with short anneals, on the learned potentials PET-MAD-XS and PET-MAD-S (1.6), which have no spin, tried 13,220 structures, with the added atoms on the surface, in its bonds and beneath it. From the lowest, 400 more were tried on another learned potential. The lowest from a search that began on the surface as it was first made was a start and a candidate too. The lowest structures on like materials, at a neighbouring coverage (after a further search) and with other added elements were also tried here, first on a learned potential. The structure shown was missed by this coverage's own search, and made from the lowest with another element in the added one's place. The surface's own atoms could move, but none was added or lost. A structure didn't count if a molecule had come off (but for a hydride that hydrogen bonds hold), if two like added atoms had bonded, if one lay among the held atoms, or if it stood over 6 Å above the starting top. DFT calculated 23 of them and relaxed 15, with PET-MAD-S choosing the optimiser's steps. The lowest in this cell needn't be the real surface's form, nor one that it can reach.", "known_errors": "This surface's values haven't been checked against measurements. On elemental metals, r²SCAN+rVV10 overbound 14 measured adatoms by a mean 12% of their bonds (0.41 eV), and RPBE erred by 5%. Against nine measured enthalpies of reactions among main-group gases, the bare electronic energies were off by a mean 2% (0.16 eV) in r²SCAN+rVV10, 8% in RPBE, 5% in rev-vdW-DF2 and 2% in HSE06. Against four of tungsten's fluorides, which also lack spin–orbit coupling, r²SCAN+rVV10 overbound by a mean 7% (0.9 eV). Removal energies haven't been checked against measurements, and aren't etch rates. They can jump by several eV between coverages, with how well the hole heals. Of about 1,600 whose remaining atoms another calculation also reached, a fifth were over 10% lower with the rest in its lowest known form. RPBE's removal energies can be far below the others'. In one test each on Si, TiN and HfO₂, relaxing the slabs in RPBE at its own volume raised them by 1, 5 and 19% (up to 0.65 eV), which closed under a fifth of that difference. A second search, twice as hard and from another seed, ended over 0.05 eV a cell above or below the first in 3 of 78 plain overlayers, and in 33 of 76 rebuilt layers. Those 33 differed by a median 3% of the mean reaction energy (0.04 eV), and four by over 10%. On the same structures and one k-point, VASP differed from our DFT code by a mean 0.7% in both 173 reaction energies (0.01 eV) and 100 removal energies (0.03 eV). Lower structures can still have been missed. A rebuilt layer's shift of levels depends on the structure that its search ended in, which all the methods share. In 76 such layers a second search moved it by a mean 22% (0.24 eV) in r²SCAN+rVV10, and by up to 2 eV, with a change of sign. It moved 78 plain overlayers' shifts by a mean 4%, and seven of those by 0.05 to 0.5 eV.", "lowest_structure_in_r²SCAN+rVV10": "Back bonds broken in the cell: 10. Added atoms that lie beneath a neighbour, other than H on N, O or a halogen: 3. Atoms other than H, N, O, S and halogens that lie over 1.2 Å from the starting places that they best match: 2 Hf (up to 5.0 Å; 2 lifted by over 1.5 Å, and at most 4.2). Still whole: 0 of the 12 HBr. New bonds among the surface's own atoms: 3 Hf–O. Formed, and still on the surface: 2 H₂O (2 bonded to an atom of the surface).", "reaction_energies_eV (negative is downhill)": [{"reaction": "HBr(g) → HBr(surface, split or whole)", "mean_from_the_starting_surface": {"r²SCAN+rVV10": -1.27, "RPBE": -0.54, "rev-vdW-DF2": -1.08, "HSE06": -0.98}, "methods_on_its_sign": "they agree", "mean_from_9_to_12_in_the_cell": {"r²SCAN+rVV10": -0.63, "RPBE": -0.3, "rev-vdW-DF2": -0.54, "HSE06": -0.52}}], "taking_off_an_atom": {"about": "The energy to take one atom of the surface into the gas, alone or with ligands from within 5 Å. PET-MAD-S ranked up to 12 unlike atoms that have enough within that reach, mostly with only their own and the nearest others, and DFT relaxed what the easiest of those left behind. That had no further search, so each value is an upper bound on its reaction's energy in this cell. A lone atom was taken from a modified site. Bonds and moves are net changes, since a like atom can drop into the hole. Only these products were tried.", "from_this_surface": [{"leaves_as": "HfBr₄(g)", "its_unpaired_electrons_in_r²SCAN+rVV10": 0, "energy_eV": {"r²SCAN+rVV10": 2.5, "RPBE": 0.26, "rev-vdW-DF2": 2.13, "HSE06": 1.29}, "methods_on_the_sign": "they agree", "bonds_cut": {"Hf–O": 1, "Hf–Br": 2}, "its_ligands": "It had 4 of its 4 ligands already.", "atoms_tried": 2, "largest_move_of_the_rest_Å": 0.99}, {"leaves_as": "H₂O(g)", "its_unpaired_electrons_in_r²SCAN+rVV10": 0, "energy_eV": {"r²SCAN+rVV10": 1.21, "RPBE": 0.32, "rev-vdW-DF2": 1.0, "HSE06": 0.85}, "methods_on_the_sign": "they agree", "bonds_cut": {"Hf–O": 1}, "its_ligands": "It had 2 of its 2 ligands already.", "atoms_tried": 6, "largest_move_of_the_rest_Å": 1.01}]}, "the_modified_layer": {"about": "All in r²SCAN+rVV10, as means over each group. For the surface's own atoms, two numbers are the values before and after the modification. Bonds are judged by distance. A back bond joins two of the starting surface's atoms, other than H and terminal groups, and counts as broken once it's 25% longer or another atom has gone into it. ICOHP (more negative for a stronger covalent bond, and not a bond energy) and the bond order ICOBI come from our DFT code's own, still provisional projection, and compare only between bonds of the same elements. Bader's charges are left out where their basins are in doubt. Löwdin's depend on the projection, and show only trends.", "added_atoms": [{"atoms": "8 Br, bonded to 1 Hf", "height_over_those_Å": 1.46, "Bader_charge_e": -0.61, "Löwdin_charge_e": -0.29, "Br–Hf": {"length_Å": 2.589, "range_Å": [2.47, 2.79], "ICOHP_eV": -4.41, "ICOBI": 0.83}}, {"atoms": "3 Br, bonded to 2 Hf, with at least one of those over 0.6 Å above it", "height_over_those_Å": 0.45, "Bader_charge_e": -0.66, "Löwdin_charge_e": -0.31, "Br–Hf": {"length_Å": 2.834, "range_Å": [2.59, 3.05], "ICOHP_eV": -2.63, "ICOBI": 0.45}}, {"atoms": "1 Br, bonded to 2 Hf", "height_over_those_Å": 1.19, "Bader_charge_e": -0.61, "Löwdin_charge_e": -0.22, "Br–Hf": {"length_Å": 2.728, "range_Å": [2.66, 2.8], "ICOHP_eV": -3.01, "ICOBI": 0.52}}, {"atoms": "12 H, bonded to 1 O", "height_over_those_Å": 0.45, "Bader_charge_e": 0.62, "Löwdin_charge_e": 0.39, "H–O": {"length_Å": 0.977, "ICOHP_eV": -8.95, "ICOBI": 0.73}}], "lowest_and_highest_added_atom_over_the_starting_top_Å": [-1.57, 5.26], "mean_distance_to_the_nearest_like_added_atom_Å": {"H": 2.38, "Br": 3.52}, "the_surface's_atoms": [{"atoms": "5 Hf, bonded to 1 Br of the added atoms", "rise_Å": -0.07, "Bader_charge_e": [2.65, 2.71], "change_of_Löwdin_charge_e": 0.0, "back_bonds_an_atom": {"before": 5.6, "kept": 5.4, "broken": 0.2, "new": {"O": 0.4}}, "kept_back_bonds": {"to": "O", "length_Å": [2.101, 2.108], "ICOHP_eV": [-5.18, -4.77], "ICOBI": [0.65, 0.575]}}, {"atoms": "1 Hf, bonded to 2 Br of the added atoms", "rise_Å": -0.07, "Bader_charge_e": [2.67, 2.65], "change_of_Löwdin_charge_e": -0.1, "back_bonds_an_atom": {"before": 6.0, "kept": 5.0, "broken": 1.0}, "kept_back_bonds": {"to": "O", "length_Å": [2.125, 2.117], "ICOHP_eV": [-4.67, -4.65], "ICOBI": [0.571, 0.572]}}, {"atoms": "1 lifted Hf, bonded to 4 Br of the added atoms", "rise_Å": 3.11, "Bader_charge_e": [2.65, 2.44], "change_of_Löwdin_charge_e": -0.43, "back_bonds_an_atom": {"before": 5.0, "kept": 1.0, "broken": 4.0, "new": {"O": 1.0}}, "kept_back_bonds": {"to": "O", "length_Å": [1.927, 2.183], "ICOHP_eV": [-7.5, -3.74], "ICOBI": [1.026, 0.446]}}, {"atoms": "1 lifted Hf, bonded to 5 Br of the added atoms", "rise_Å": 4.23, "Bader_charge_e": [2.63, 2.37], "change_of_Löwdin_charge_e": -0.46, "back_bonds_an_atom": {"before": 5.0, "kept": 1.0, "broken": 4.0}, "kept_back_bonds": {"to": "O", "length_Å": [1.92, 2.197], "ICOHP_eV": [-7.8, -3.6], "ICOBI": [1.08, 0.422]}}, {"atoms": "8 O, bonded to 1 H of the added atoms", "rise_Å": -0.14, "Bader_charge_e": [-1.31, -1.31], "change_of_Löwdin_charge_e": 0.01, "back_bonds_an_atom": {"before": 2.5, "kept": 1.9, "broken": 0.6, "new": {"Hf": 0.2}}, "kept_back_bonds": {"to": "Hf", "length_Å": [2.055, 2.132], "ICOHP_eV": [-5.83, -4.49], "ICOBI": [0.746, 0.527]}}, {"atoms": "2 lifted O, bonded to 2 H of the added atoms", "rise_Å": 2.96, "Bader_charge_e": [-1.25, -1.26], "change_of_Löwdin_charge_e": 0.03, "back_bonds_an_atom": {"before": 2.0, "kept": 1.0, "broken": 1.0}, "kept_back_bonds": {"to": "Hf", "length_Å": [1.923, 2.19], "ICOHP_eV": [-7.65, -3.67], "ICOBI": [1.053, 0.434]}}], "broken_back_bonds_in_the_cell": 10}, "levels_eV": {"about": "The edges are the highest filled and lowest empty levels on the mesh, from the vacuum over the top face. The whole slab's are often states of its untreated back, so the upper half's take only levels with a third or more of their weight above about the starting slab's middle, and can jump by 1 eV or more as a level crosses that share. They are a thin slab's, which may be surface states, and aren't the bulk's ionisation energy or electron affinity.", "edges": {"r²SCAN+rVV10": {"before": {"whole_slab": [-7.71, -3.46], "upper_half": [-8.09, -3.24]}, "after": {"whole_slab": [-7.54, -3.83], "upper_half": [-7.54, -3.67]}}, "HSE06": {"before": {"whole_slab": [-8.45, -3.1], "upper_half": [-8.83, -2.92]}, "after": {"whole_slab": [-8.03, -3.49], "upper_half": [-8.03, -3.34]}}}, "rise_of_the_vacuum_level_over_the_held_atoms'_potential": {"r²SCAN+rVV10": 0.38, "RPBE": 0.43, "rev-vdW-DF2": 0.28, "HSE06": 0.39}}, "other_structures": {"others_that_r²SCAN+rVV10_relaxed_to_within_0.01_to_0.2_eV_a_cell": 0, "some_with_other_sites_or_bonds (which needn't be the next lowest)": [{"r²SCAN+rVV10_energy_above_this_one_eV_a_cell": 0.41, "added_atoms": "12 H bonded to 1 O; 8 Br bonded to 1 Hf; 2 Br bonded to 1 Hf, with at least one of those over 0.6 Å above it; 2 Br bonded to 2 Hf, with at least one of those over 0.6 Å above it. Broken bonds of the surface's own: 10. New ones: 2."}]}, "structure": {"about": "Relaxed in r²SCAN+rVV10, in Cartesian Å, and without its 52 deepest atoms.", "cell": [[10.179, 0.0, 0.0], [0.0, 10.368, 0.0], [0.0, 0.0, 29.0]], "added": ["Br 9.03 1.52 17.29", "Br 1.88 6.01 16.38", "Br 8.32 5.02 16.11", "H 1.07 4.06 15.43", "Br 2.44 9.47 15.07", "H 4.89 8.51 15.03", "Br 6.29 2.10 14.70", "H 1.33 2.80 14.46", "H 5.49 7.19 14.38", "Br 3.84 4.76 13.87", "Br 9.55 0.52 13.86", "Br 0.23 7.05 13.39", "Br 6.91 6.50 13.02", "H 8.13 8.71 12.93", "H 7.13 1.20 12.74", "Br 2.64 1.69 12.74", "Br 8.83 3.80 12.58", "H 1.26 4.78 12.27", "H 6.06 4.72 12.23", "Br 5.11 9.50 12.14", "H 1.23 10.14 12.12", "H 4.96 0.99 10.89", "H 9.70 6.03 10.77", "H 3.76 9.45 10.46"], "others": ["Hf 8.71 2.76 15.17", "O 0.66 3.27 15.00", "O 4.72 7.57 14.87", "Hf 2.68 7.12 14.21", "O 2.94 7.07 12.14", "O 8.18 8.85 11.97", "O 7.39 1.22 11.80", "O 5.60 4.24 11.50", "O 1.78 4.59 11.49", "O 0.76 9.63 11.43", "Hf 3.82 5.39 11.14", "Hf 8.97 0.17 11.03", "Hf 1.58 7.85 10.78", "Hf 6.81 7.88 10.64", "Hf 6.88 2.88 10.59", "Hf 1.73 2.70 10.53", "O 0.00 1.71 10.41", "O 5.10 6.73 10.34", "O 10.13 6.76 10.31", "O 5.16 1.75 10.31", "O 3.14 9.02 9.82", "O 3.33 3.93 9.71", "O 8.34 9.15 9.63", "O 8.29 3.89 9.56", "O 2.72 6.45 9.48", "O 7.89 1.27 9.39", "O 7.73 6.59 9.34", "O 2.69 1.36 9.32", "O 5.89 8.80 9.01", "O 0.86 8.65 8.93", "O 0.86 3.59 8.88", "O 5.94 3.56 8.85", "Hf 4.32 7.53 8.51", "Hf 4.31 2.36 8.46", "Hf 9.38 2.44 8.46", "Hf 9.36 7.53 8.42", "Hf 2.04 10.13 8.13", "Hf 7.21 4.96 8.08", "Hf 7.17 10.13 8.06", "Hf 2.10 4.97 8.06", "O 0.40 0.92 7.73", "O 5.52 6.16 7.68", "O 5.54 0.95 7.67", "O 0.44 6.13 7.67"]}, "second_code": {"method": "r²SCAN+rVV10 single points on the same structures, in our DFT code and in VASP (600 eV), in eV. Both use one k-point, so they compare the codes and aren't converged values.", "HBr(g) → HBr(surface, split or whole)": {"our DFT code": -1.27, "VASP": -1.26}, "taking off HfBr₄(g)": {"our DFT code": 2.49, "VASP": 2.49}}, "run_times": ["r²SCAN+rVV10 relaxation of the starting surface in our DFT code, with other functionals' single points, 2 runs (96 atoms): 621 to 896 s each on 16 vCPUs (AMD EPYC).", "r²SCAN+rVV10 relaxations of a gas in our DFT code, with other functionals' single points, 3 runs (2 to 5 atoms): 159 to 800 s each on 8 vCPUs (AMD EPYC).", "relaxations with the treatment undone, on the learned potential PET-MAD-S (1.6): 49 s on 16 vCPUs (AMD EPYC 9755).", "HSE06 single points in our DFT code, from r²SCAN+rVV10's states (96 atoms): 2,019 s on 32 vCPUs (Intel Xeon).", "basin hopping on the learned potentials PET-MAD-XS and PET-MAD-S (1.6), 4 runs (120 atoms): 1,959 to 3,537 s each on 16 vCPUs (AMD EPYC, Intel Xeon).", "relaxations with a learned potential, and not DFT, 5 runs (120 atoms): 1 to 42 s each on one shared H100.", "r²SCAN+rVV10 relaxations of a coverage's candidates in our DFT code, with other functionals' single points, 2 runs (120 atoms): 1,304 to 6,634 s each on 16 vCPUs (AMD EPYC 9755, Intel Xeon).", "r²SCAN+rVV10 relaxations of the surfaces that products leave behind, in our DFT code, with other functionals' single points (115 atoms): 2,724 s on 16 vCPUs (Intel Xeon 6975P-C).", "HSE06 single points in our DFT code, from r²SCAN+rVV10's states (120 atoms): 137 s on one H100.", "single point with r²SCAN+rVV10 in our DFT code, 3 runs (96 to 120 atoms): 91 to 131 s each on 16 vCPUs (AMD EPYC, Intel Xeon, Intel Xeon 6975P-C)."]}